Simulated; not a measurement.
{"series": "On fluorinated wurtzite ZnO(10-10), with 11.9 F per nm², Si(CH₃)₃L hands one L to one Zn atom, and leaves with one of the surface's halogen atoms", "what_changes": "the ligand L", "about": "These values are gathered from the members' own records, and the series may have further members that aren't given here. A pair of members is compared in the methods that have both. The methods disagree on it if two put it in opposite orders, each by more than any stated margin, and it's otherwise too close to tell if one is within that margin. Signs are counted likewise. A percentage is null where the mean size is within the margin. Agreement between methods doesn't show that they're right.", "quantities": [{"quantity": "the barrier from the lowest earlier minimum on the surface to the saddle, in eV", "methods_and_checks": ["A model of a step in thermal atomic layer etching. Materials and reagents are varied systematically, so this pair needn't be a known or workable etch. A star marks what is bound to the surface. Each gas is the one written molecule, though some would condense or form dimers, as those of Al and Ga do strongly. Plane-wave PAW DFT on slabs in the DFT code, with no zero-point terms. A learned potential proposed the structures, r²SCAN+rVV10 converged them, and any other method is a single point on those. This sort missed our check against the temperatures at which chlorosilanes begin to exchange Cl for F on fluoride powders, which tests only an order. Over 14 cases, the path's highest point over the free reagent in r²SCAN+rVV10 put 16 of 22 like pairs (73%) in the measured order, where the mark was 75% and chance gives 50%. No other reagent or sort of surface was tested. Si(CH₃)₄, which doesn't react, lay above SiCl₄ on 5 of the 5 fluorides that have both values, where the mark was 5 of 6. No single step's measured barrier was found. RPBE has no dispersion term, so can put a state that dispersion binds, as it does a large adsorbed molecule, far too high. The methods' agreement is therefore also counted without it. A search with twice the effort and another seed led DFT to a highest saddle or a product over 0.1 eV lower in 8 of 28 repeated cases (by up to 1.19 eV), and to another sort of outcome in 3. On bare oxides alone, it found a lower one in 4 of 7. "], "members": [{"member": "Br", "note": "F* + SiBr(CH₃)₃ → Br* + SiF(CH₃)₃. Si goes to a bridging F of the same Zn atom. It's on the prepared surface, which can rebuild to a lower form. Its own record lists a doubt. It counts from the gas bound at another site.", "r²SCAN+rVV10": 0.55, "HSE06-D3(BJ)": 0.69, "rev-vdW-DF2": 0.71, "RPBE": 1.34, "ωB97M-V": 0.56}, {"member": "Cl", "note": "F* + SiCl(CH₃)₃ → Cl* + SiF(CH₃)₃. Si goes to a bridging F of the same Zn atom. It's on the prepared surface, which can rebuild to a lower form.", "r²SCAN+rVV10": 0.65, "HSE06-D3(BJ)": 0.71, "rev-vdW-DF2": 0.65, "RPBE": 0.75, "ωB97M-V": 0.65}, {"member": "I", "note": "F* + SiI(CH₃)₃ → I* + SiF(CH₃)₃. Si goes to a bridging F of the same Zn atom. The path starts after a move of one of the surface's F, whose barrier is unknown. It's on the prepared surface, which can rebuild to a lower form. Its own record lists a doubt.", "r²SCAN+rVV10": 0.43, "HSE06-D3(BJ)": 0.38, "rev-vdW-DF2": 0.33, "RPBE": 0.36, "ωB97M-V": 0.4}, {"member": "NMe₂", "note": "F* + Si(CH₃)₃(NMe₂) → NMe₂* + SiF(CH₃)₃. NMe₂ is dimethylamide. Si goes to a bridging F of the same Zn atom. The total spin changes on the way. No path was converged up to one of its minima, so a higher saddle may lie there. It's on the prepared surface, which can rebuild to a lower form. The gap all but closes on the way. Its own record lists a doubt. It counts from the gas bound at another site.", "r²SCAN+rVV10": 1.47, "HSE06-D3(BJ)": 1.56, "rev-vdW-DF2": 1.52, "RPBE": 1.96}, {"member": "OCH₃", "note": "F* + Si(CH₃)₃(OCH₃) → OCH₃* + SiF(CH₃)₃. Si goes to a bridging F of the same Zn atom. The path starts after a move of one of the surface's F, whose barrier is unknown. It's on the prepared surface, which can rebuild to a lower form. Its own record lists a doubt.", "r²SCAN+rVV10": 0.76, "HSE06-D3(BJ)": 0.66, "rev-vdW-DF2": 0.62, "RPBE": 0.47, "ωB97M-V": 0.76}], "agreement": {"margin": 0.03, "all methods but RPBE": {"on_each_member's_sign": {"agree": 5, "disagree": 0}, "on_each_pair's_order": {"agree": 7, "disagree": 3}}, "all methods": {"on_each_member's_sign": {"agree": 5, "disagree": 0}, "on_each_pair's_order": {"agree": 7, "disagree": 3}}, "HSE06-D3(BJ) against r²SCAN+rVV10": {"on_each_member's_sign": {"agree": 5, "disagree": 0}, "on_each_pair's_order": {"agree": 7, "disagree": 1, "too_close_to_tell": 2}, "mean_difference": 0.028, "mean_absolute_difference_as_percent_of_the_mean_size": 11.4, "mean_absolute_difference_in_changes_between_members_as_percent_of_their_mean_size": 27.1}, "rev-vdW-DF2 against r²SCAN+rVV10": {"on_each_member's_sign": {"agree": 5, "disagree": 0}, "on_each_pair's_order": {"agree": 7, "disagree": 2, "too_close_to_tell": 1}, "mean_difference": -0.006, "mean_absolute_difference_as_percent_of_the_mean_size": 11.7, "mean_absolute_difference_in_changes_between_members_as_percent_of_their_mean_size": 32.8}, "ωB97M-V against r²SCAN+rVV10": {"on_each_member's_sign": {"agree": 4, "disagree": 0}, "on_each_pair's_order": {"agree": 6, "disagree": 0}, "mean_difference": -0.005, "mean_absolute_difference_as_percent_of_the_mean_size": 1.7, "mean_absolute_difference_in_changes_between_members_as_percent_of_their_mean_size": 11.0}, "RPBE against r²SCAN+rVV10": {"on_each_member's_sign": {"agree": 5, "disagree": 0}, "on_each_pair's_order": {"agree": 7, "disagree": 3}, "mean_difference": 0.204, "mean_absolute_difference_as_percent_of_the_mean_size": 45.1, "mean_absolute_difference_in_changes_between_members_as_percent_of_their_mean_size": 118.8}}}, {"quantity": "the largest rise on the whole way from the reactants to the products, any desorption included, in eV", "methods_and_checks": ["A model of a step in thermal atomic layer etching. Materials and reagents are varied systematically, so this pair needn't be a known or workable etch. A star marks what is bound to the surface. Each gas is the one written molecule, though some would condense or form dimers, as those of Al and Ga do strongly. Plane-wave PAW DFT on slabs in the DFT code, with no zero-point terms. A learned potential proposed the structures, r²SCAN+rVV10 converged them, and any other method is a single point on those. This sort missed our check against the temperatures at which chlorosilanes begin to exchange Cl for F on fluoride powders, which tests only an order. Over 14 cases, the path's highest point over the free reagent in r²SCAN+rVV10 put 16 of 22 like pairs (73%) in the measured order, where the mark was 75% and chance gives 50%. No other reagent or sort of surface was tested. Si(CH₃)₄, which doesn't react, lay above SiCl₄ on 5 of the 5 fluorides that have both values, where the mark was 5 of 6. No single step's measured barrier was found. RPBE has no dispersion term, so can put a state that dispersion binds, as it does a large adsorbed molecule, far too high. The methods' agreement is therefore also counted without it. A search with twice the effort and another seed led DFT to a highest saddle or a product over 0.1 eV lower in 8 of 28 repeated cases (by up to 1.19 eV), and to another sort of outcome in 3. On bare oxides alone, it found a lower one in 4 of 7. "], "members": [{"member": "Br", "note": "F* + SiBr(CH₃)₃ → Br* + SiF(CH₃)₃. Si goes to a bridging F of the same Zn atom. It's on the prepared surface, which can rebuild to a lower form. In r²SCAN+rVV10 it is the leaving molecule's desorption (with any later settling of the surface), after the exchange, from the most strongly bound state that a separate search found, into which no path was calculated. Along the path alone it's 0.55 eV. Its own record lists a doubt.", "r²SCAN+rVV10": 0.83, "HSE06-D3(BJ)": 0.76, "rev-vdW-DF2": 0.71, "RPBE": 1.34, "ωB97M-V": 0.81}, {"member": "Cl", "note": "F* + SiCl(CH₃)₃ → Cl* + SiF(CH₃)₃. Si goes to a bridging F of the same Zn atom. It's on the prepared surface, which can rebuild to a lower form. In r²SCAN+rVV10 it is the leaving molecule's desorption (with any later settling of the surface), after the exchange, from the most strongly bound state that a separate search found, into which no path was calculated. Along the path alone it's 0.65 eV.", "r²SCAN+rVV10": 0.88, "HSE06-D3(BJ)": 0.81, "rev-vdW-DF2": 0.65, "RPBE": 1.24, "ωB97M-V": 0.86}, {"member": "I", "note": "F* + SiI(CH₃)₃ → I* + SiF(CH₃)₃. Si goes to a bridging F of the same Zn atom. The path starts after a move of one of the surface's F, whose barrier is unknown. It's on the prepared surface, which can rebuild to a lower form. Its rise runs up to a product that has a lower form."}, {"member": "NMe₂", "note": "F* + Si(CH₃)₃(NMe₂) → NMe₂* + SiF(CH₃)₃. NMe₂ is dimethylamide. Si goes to a bridging F of the same Zn atom. The total spin changes on the way. No path was converged up to one of its minima, so a higher saddle may lie there. It's on the prepared surface, which can rebuild to a lower form. The gap all but closes on the way. Its own record lists a doubt. It counts from the gas bound at another site.", "r²SCAN+rVV10": 1.47, "HSE06-D3(BJ)": 1.56, "rev-vdW-DF2": 1.52, "RPBE": 1.96}, {"member": "OCH₃", "note": "F* + Si(CH₃)₃(OCH₃) → OCH₃* + SiF(CH₃)₃. Si goes to a bridging F of the same Zn atom. The path starts after a move of one of the surface's F, whose barrier is unknown. It's on the prepared surface, which can rebuild to a lower form. Its own record lists a doubt.", "r²SCAN+rVV10": 0.76, "HSE06-D3(BJ)": 0.66, "rev-vdW-DF2": 0.62, "RPBE": 1.32, "ωB97M-V": 0.76}], "agreement": {"margin": 0.03, "all methods but RPBE": {"on_each_member's_sign": {"agree": 4, "disagree": 0}, "on_each_pair's_order": {"agree": 4, "disagree": 1, "too_close_to_tell": 1}}, "all methods": {"on_each_member's_sign": {"agree": 4, "disagree": 0}, "on_each_pair's_order": {"agree": 3, "disagree": 2, "too_close_to_tell": 1}}, "HSE06-D3(BJ) against r²SCAN+rVV10": {"on_each_member's_sign": {"agree": 4, "disagree": 0}, "on_each_pair's_order": {"agree": 6, "disagree": 0}, "mean_difference": -0.0375, "mean_absolute_difference_as_percent_of_the_mean_size": 8.4, "mean_absolute_difference_in_changes_between_members_as_percent_of_their_mean_size": 26.1}, "rev-vdW-DF2 against r²SCAN+rVV10": {"on_each_member's_sign": {"agree": 4, "disagree": 0}, "on_each_pair's_order": {"agree": 4, "disagree": 1, "too_close_to_tell": 1}, "mean_difference": -0.11, "mean_absolute_difference_as_percent_of_the_mean_size": 13.7, "mean_absolute_difference_in_changes_between_members_as_percent_of_their_mean_size": 39.4}, "ωB97M-V against r²SCAN+rVV10": {"on_each_member's_sign": {"agree": 3, "disagree": 0}, "on_each_pair's_order": {"agree": 3, "disagree": 0}, "mean_difference": -0.0133, "mean_absolute_difference_as_percent_of_the_mean_size": 1.6, "mean_absolute_difference_in_changes_between_members_as_percent_of_their_mean_size": 16.7}, "RPBE against r²SCAN+rVV10": {"on_each_member's_sign": {"agree": 4, "disagree": 0}, "on_each_pair's_order": {"agree": 3, "disagree": 2, "too_close_to_tell": 1}, "mean_difference": 0.48, "mean_absolute_difference_as_percent_of_the_mean_size": 48.7, "mean_absolute_difference_in_changes_between_members_as_percent_of_their_mean_size": 28.4}}}, {"quantity": "the saddle's energy from the gas, in eV", "methods_and_checks": ["A model of a step in thermal atomic layer etching. Materials and reagents are varied systematically, so this pair needn't be a known or workable etch. A star marks what is bound to the surface. Each gas is the one written molecule, though some would condense or form dimers, as those of Al and Ga do strongly. Plane-wave PAW DFT on slabs in the DFT code, with no zero-point terms. A learned potential proposed the structures, r²SCAN+rVV10 converged them, and any other method is a single point on those. This sort missed our check against the temperatures at which chlorosilanes begin to exchange Cl for F on fluoride powders, which tests only an order. Over 14 cases, the path's highest point over the free reagent in r²SCAN+rVV10 put 16 of 22 like pairs (73%) in the measured order, where the mark was 75% and chance gives 50%. No other reagent or sort of surface was tested. Si(CH₃)₄, which doesn't react, lay above SiCl₄ on 5 of the 5 fluorides that have both values, where the mark was 5 of 6. No single step's measured barrier was found. RPBE has no dispersion term, so can put a state that dispersion binds, as it does a large adsorbed molecule, far too high. The methods' agreement is therefore also counted without it. A search with twice the effort and another seed led DFT to a highest saddle or a product over 0.1 eV lower in 8 of 28 repeated cases (by up to 1.19 eV), and to another sort of outcome in 3. On bare oxides alone, it found a lower one in 4 of 7. "], "members": [{"member": "Br", "note": "F* + SiBr(CH₃)₃ → Br* + SiF(CH₃)₃. Si goes to a bridging F of the same Zn atom. It's on the prepared surface, which can rebuild to a lower form. Its own record lists a doubt.", "r²SCAN+rVV10": -0.18, "HSE06-D3(BJ)": -0.11, "rev-vdW-DF2": 0.02, "RPBE": 1.15, "ωB97M-V": -0.16}, {"member": "Cl", "note": "F* + SiCl(CH₃)₃ → Cl* + SiF(CH₃)₃. Si goes to a bridging F of the same Zn atom. It's on the prepared surface, which can rebuild to a lower form.", "r²SCAN+rVV10": -0.06, "HSE06-D3(BJ)": 0.05, "rev-vdW-DF2": 0.15, "RPBE": 1.24, "ωB97M-V": -0.04}, {"member": "I", "note": "F* + SiI(CH₃)₃ → I* + SiF(CH₃)₃. Si goes to a bridging F of the same Zn atom. The path starts after a move of one of the surface's F, whose barrier is unknown. It's on the prepared surface, which can rebuild to a lower form. Its own record lists a doubt.", "r²SCAN+rVV10": -0.41, "HSE06-D3(BJ)": -0.36, "rev-vdW-DF2": -0.2, "RPBE": 1.14, "ωB97M-V": -0.37}, {"member": "NMe₂", "note": "F* + Si(CH₃)₃(NMe₂) → NMe₂* + SiF(CH₃)₃. NMe₂ is dimethylamide. Si goes to a bridging F of the same Zn atom. The total spin changes on the way. No path was converged up to one of its minima, so a higher saddle may lie there. It's on the prepared surface, which can rebuild to a lower form. The gap all but closes on the way. Its own record lists a doubt.", "r²SCAN+rVV10": -0.15, "HSE06-D3(BJ)": 0.02, "rev-vdW-DF2": 0.07, "RPBE": 1.53}, {"member": "OCH₃", "note": "F* + Si(CH₃)₃(OCH₃) → OCH₃* + SiF(CH₃)₃. Si goes to a bridging F of the same Zn atom. The path starts after a move of one of the surface's F, whose barrier is unknown. It's on the prepared surface, which can rebuild to a lower form. Its own record lists a doubt.", "r²SCAN+rVV10": -0.29, "HSE06-D3(BJ)": -0.13, "rev-vdW-DF2": -0.05, "RPBE": 1.32, "ωB97M-V": -0.27}], "agreement": {"margin": 0.03, "all methods but RPBE": {"on_each_member's_sign": {"agree": 2, "disagree": 2, "too_close_to_tell": 1}, "on_each_pair's_order": {"agree": 7, "disagree": 0, "too_close_to_tell": 3}}, "all methods": {"on_each_member's_sign": {"agree": 0, "disagree": 5}, "on_each_pair's_order": {"agree": 5, "disagree": 3, "too_close_to_tell": 2}}, "HSE06-D3(BJ) against r²SCAN+rVV10": {"on_each_member's_sign": {"agree": 3, "disagree": 1, "too_close_to_tell": 1}, "on_each_pair's_order": {"agree": 7, "disagree": 0, "too_close_to_tell": 3}, "mean_difference": 0.112, "mean_absolute_difference_as_percent_of_the_mean_size": 51.4, "mean_absolute_difference_in_changes_between_members_as_percent_of_their_mean_size": 39.3}, "rev-vdW-DF2 against r²SCAN+rVV10": {"on_each_member's_sign": {"agree": 2, "disagree": 2, "too_close_to_tell": 1}, "on_each_pair's_order": {"agree": 9, "disagree": 0, "too_close_to_tell": 1}, "mean_difference": 0.216, "mean_absolute_difference_as_percent_of_the_mean_size": 99.1, "mean_absolute_difference_in_changes_between_members_as_percent_of_their_mean_size": 10.7}, "ωB97M-V against r²SCAN+rVV10": {"on_each_member's_sign": {"agree": 4, "disagree": 0}, "on_each_pair's_order": {"agree": 6, "disagree": 0}, "mean_difference": 0.025, "mean_absolute_difference_as_percent_of_the_mean_size": 10.6, "mean_absolute_difference_in_changes_between_members_as_percent_of_their_mean_size": 5.2}, "RPBE against r²SCAN+rVV10": {"on_each_member's_sign": {"agree": 0, "disagree": 5}, "on_each_pair's_order": {"agree": 5, "disagree": 3, "too_close_to_tell": 2}, "mean_difference": 1.49, "mean_absolute_difference_as_percent_of_the_mean_size": 685.3, "mean_absolute_difference_in_changes_between_members_as_percent_of_their_mean_size": 123.8}}}, {"quantity": "the adsorption energy, in eV", "methods_and_checks": ["A model of a step in thermal atomic layer etching. Materials and reagents are varied systematically, so this pair needn't be a known or workable etch. A star marks what is bound to the surface. Each gas is the one written molecule, though some would condense or form dimers, as those of Al and Ga do strongly. Plane-wave PAW DFT on slabs in the DFT code, with no zero-point terms. A learned potential proposed the structures, r²SCAN+rVV10 converged them, and any other method is a single point on those. This sort missed our check against the temperatures at which chlorosilanes begin to exchange Cl for F on fluoride powders, which tests only an order. Over 14 cases, the path's highest point over the free reagent in r²SCAN+rVV10 put 16 of 22 like pairs (73%) in the measured order, where the mark was 75% and chance gives 50%. No other reagent or sort of surface was tested. Si(CH₃)₄, which doesn't react, lay above SiCl₄ on 5 of the 5 fluorides that have both values, where the mark was 5 of 6. No single step's measured barrier was found. RPBE has no dispersion term, so can put a state that dispersion binds, as it does a large adsorbed molecule, far too high. The methods' agreement is therefore also counted without it. A search with twice the effort and another seed led DFT to a highest saddle or a product over 0.1 eV lower in 8 of 28 repeated cases (by up to 1.19 eV), and to another sort of outcome in 3. On bare oxides alone, it found a lower one in 4 of 7. "], "members": [{"member": "Br", "note": "F* + SiBr(CH₃)₃ → Br* + SiF(CH₃)₃. It's on the prepared surface, which can rebuild to a lower form. Its own record lists a doubt.", "r²SCAN+rVV10": -0.73, "HSE06-D3(BJ)": -0.8, "rev-vdW-DF2": -0.68, "RPBE": -0.18, "ωB97M-V": -0.72}, {"member": "Cl", "note": "F* + SiCl(CH₃)₃ → Cl* + SiF(CH₃)₃. It's on the prepared surface, which can rebuild to a lower form.", "r²SCAN+rVV10": -0.71, "HSE06-D3(BJ)": -0.66, "rev-vdW-DF2": -0.5, "RPBE": 0.49, "ωB97M-V": -0.69}, {"member": "I", "note": "F* + SiI(CH₃)₃ → I* + SiF(CH₃)₃. It's on the prepared surface, which can rebuild to a lower form. Its own record lists a doubt.", "r²SCAN+rVV10": -0.84, "HSE06-D3(BJ)": -0.73, "rev-vdW-DF2": -0.54, "RPBE": 0.78, "ωB97M-V": -0.77}, {"member": "NMe₂", "note": "F* + Si(CH₃)₃(NMe₂) → NMe₂* + SiF(CH₃)₃. NMe₂ is dimethylamide. It's on the prepared surface, which can rebuild to a lower form. The gap all but closes on the way. Its own record lists a doubt.", "r²SCAN+rVV10": -1.62, "HSE06-D3(BJ)": -1.54, "rev-vdW-DF2": -1.45, "RPBE": -0.43}, {"member": "OCH₃", "note": "F* + Si(CH₃)₃(OCH₃) → OCH₃* + SiF(CH₃)₃. It's on the prepared surface, which can rebuild to a lower form. Its own record lists a doubt.", "r²SCAN+rVV10": -1.04, "HSE06-D3(BJ)": -0.78, "rev-vdW-DF2": -0.67, "RPBE": 0.85, "ωB97M-V": -1.03}], "agreement": {"margin": 0.03, "all methods but RPBE": {"on_each_member's_sign": {"agree": 5, "disagree": 0}, "on_each_pair's_order": {"agree": 7, "disagree": 1, "too_close_to_tell": 2}}, "all methods": {"on_each_member's_sign": {"agree": 2, "disagree": 3}, "on_each_pair's_order": {"agree": 4, "disagree": 5, "too_close_to_tell": 1}}, "HSE06-D3(BJ) against r²SCAN+rVV10": {"on_each_member's_sign": {"agree": 5, "disagree": 0}, "on_each_pair's_order": {"agree": 7, "disagree": 1, "too_close_to_tell": 2}, "mean_difference": 0.086, "mean_absolute_difference_as_percent_of_the_mean_size": 11.5, "mean_absolute_difference_in_changes_between_members_as_percent_of_their_mean_size": 33.8}, "rev-vdW-DF2 against r²SCAN+rVV10": {"on_each_member's_sign": {"agree": 5, "disagree": 0}, "on_each_pair's_order": {"agree": 7, "disagree": 1, "too_close_to_tell": 2}, "mean_difference": 0.22, "mean_absolute_difference_as_percent_of_the_mean_size": 22.3, "mean_absolute_difference_in_changes_between_members_as_percent_of_their_mean_size": 36.2}, "ωB97M-V against r²SCAN+rVV10": {"on_each_member's_sign": {"agree": 4, "disagree": 0}, "on_each_pair's_order": {"agree": 5, "disagree": 0, "too_close_to_tell": 1}, "mean_difference": 0.0275, "mean_absolute_difference_as_percent_of_the_mean_size": 3.3, "mean_absolute_difference_in_changes_between_members_as_percent_of_their_mean_size": 17.3}, "RPBE against r²SCAN+rVV10": {"on_each_member's_sign": {"agree": 2, "disagree": 3}, "on_each_pair's_order": {"agree": 4, "disagree": 5, "too_close_to_tell": 1}, "mean_difference": 1.29, "mean_absolute_difference_as_percent_of_the_mean_size": 130.6, "mean_absolute_difference_in_changes_between_members_as_percent_of_their_mean_size": 146.0}}}, {"quantity": "the reaction energy, in eV", "methods_and_checks": ["A model of a step in thermal atomic layer etching. Materials and reagents are varied systematically, so this pair needn't be a known or workable etch. A star marks what is bound to the surface. Each gas is the one written molecule, though some would condense or form dimers, as those of Al and Ga do strongly. Plane-wave PAW DFT on slabs in the DFT code, with no zero-point terms. A learned potential proposed the structures, r²SCAN+rVV10 converged them, and any other method is a single point on those. This sort missed our check against the temperatures at which chlorosilanes begin to exchange Cl for F on fluoride powders, which tests only an order. Over 14 cases, the path's highest point over the free reagent in r²SCAN+rVV10 put 16 of 22 like pairs (73%) in the measured order, where the mark was 75% and chance gives 50%. No other reagent or sort of surface was tested. Si(CH₃)₄, which doesn't react, lay above SiCl₄ on 5 of the 5 fluorides that have both values, where the mark was 5 of 6. No single step's measured barrier was found. RPBE has no dispersion term, so can put a state that dispersion binds, as it does a large adsorbed molecule, far too high. The methods' agreement is therefore also counted without it. A search with twice the effort and another seed led DFT to a highest saddle or a product over 0.1 eV lower in 8 of 28 repeated cases (by up to 1.19 eV), and to another sort of outcome in 3. On bare oxides alone, it found a lower one in 4 of 7. "], "members": [{"member": "Br", "note": "F* + SiBr(CH₃)₃ → Br* + SiF(CH₃)₃. It's on the prepared surface, which can rebuild to a lower form. The surface after is in the lowest form that was found with the ligand on that atom, and not the path's own. r²SCAN+rVV10 chose that product, and in RPBE the path's own is lower. Its own record lists a doubt.", "r²SCAN+rVV10": -1.19, "rev-vdW-DF2": -1.11, "RPBE": -0.86, "HSE06-D3(BJ)": -1.23, "ωB97M-V": -1.17}, {"member": "Cl", "note": "F* + SiCl(CH₃)₃ → Cl* + SiF(CH₃)₃. It's on the prepared surface, which can rebuild to a lower form.", "r²SCAN+rVV10": -0.94, "HSE06-D3(BJ)": -0.95, "rev-vdW-DF2": -0.89, "RPBE": -0.77, "ωB97M-V": -0.91}, {"member": "I", "note": "F* + SiI(CH₃)₃ → I* + SiF(CH₃)₃. It's on the prepared surface, which can rebuild to a lower form. The surface after is in the lowest form that was found with the ligand on that atom, and not the path's own. r²SCAN+rVV10 chose that product, and in RPBE the path's own is lower. Its own record lists a doubt.", "r²SCAN+rVV10": -1.42, "rev-vdW-DF2": -1.33, "RPBE": -0.99, "HSE06-D3(BJ)": -1.49, "ωB97M-V": -1.39}, {"member": "NMe₂", "note": "F* + Si(CH₃)₃(NMe₂) → NMe₂* + SiF(CH₃)₃. NMe₂ is dimethylamide. It's on the prepared surface, which can rebuild to a lower form. The gap all but closes on the way. The surface after is in the lowest form that was found with the ligand on that atom, and not the path's own. In that form, 1 of the surface's own O has changed site. That state's energy includes this, on which the methods can differ much. r²SCAN+rVV10 chose that product, and in RPBE the path's own is lower. Its own record lists a doubt.", "r²SCAN+rVV10": -1.17, "rev-vdW-DF2": -1.04, "RPBE": -0.38, "HSE06-D3(BJ)": -0.96, "ωB97M-V": -1.16}, {"member": "OCH₃", "note": "F* + Si(CH₃)₃(OCH₃) → OCH₃* + SiF(CH₃)₃. It's on the prepared surface, which can rebuild to a lower form. The surface after is in the lowest form that was found with the ligand on that atom, and not the path's own. Its own record lists a doubt.", "r²SCAN+rVV10": -0.58, "rev-vdW-DF2": -0.59, "RPBE": -0.42, "HSE06-D3(BJ)": -0.57, "ωB97M-V": -0.58}], "agreement": {"margin": 0.03, "all methods but RPBE": {"on_each_member's_sign": {"agree": 5, "disagree": 0}, "on_each_pair's_order": {"agree": 8, "disagree": 0, "too_close_to_tell": 2}}, "all methods": {"on_each_member's_sign": {"agree": 5, "disagree": 0}, "on_each_pair's_order": {"agree": 7, "disagree": 2, "too_close_to_tell": 1}}, "rev-vdW-DF2 against r²SCAN+rVV10": {"on_each_member's_sign": {"agree": 5, "disagree": 0}, "on_each_pair's_order": {"agree": 9, "disagree": 0, "too_close_to_tell": 1}, "mean_difference": 0.068, "mean_absolute_difference_as_percent_of_the_mean_size": 6.8, "mean_absolute_difference_in_changes_between_members_as_percent_of_their_mean_size": 16.6}, "HSE06-D3(BJ) against r²SCAN+rVV10": {"on_each_member's_sign": {"agree": 5, "disagree": 0}, "on_each_pair's_order": {"agree": 8, "disagree": 0, "too_close_to_tell": 2}, "mean_difference": 0.02, "mean_absolute_difference_as_percent_of_the_mean_size": 6.4, "mean_absolute_difference_in_changes_between_members_as_percent_of_their_mean_size": 31.6}, "ωB97M-V against r²SCAN+rVV10": {"on_each_member's_sign": {"agree": 5, "disagree": 0}, "on_each_pair's_order": {"agree": 9, "disagree": 0, "too_close_to_tell": 1}, "mean_difference": 0.018, "mean_absolute_difference_as_percent_of_the_mean_size": 1.7, "mean_absolute_difference_in_changes_between_members_as_percent_of_their_mean_size": 4.1}, "RPBE against r²SCAN+rVV10": {"on_each_member's_sign": {"agree": 5, "disagree": 0}, "on_each_pair's_order": {"agree": 7, "disagree": 2, "too_close_to_tell": 1}, "mean_difference": 0.376, "mean_absolute_difference_as_percent_of_the_mean_size": 35.5, "mean_absolute_difference_in_changes_between_members_as_percent_of_their_mean_size": 78.8}}}]}